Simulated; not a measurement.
{"formula": "SrThBr6", "space_group": "Pmma", "property": "point defect", "of": {"defect": "interstitial Sr"}, "method": {"name": "DD-RSH-CAM supercell at one k-point, with the atoms held where r²SCAN+rVV10 left them after a search in PBEsol, and corrected for its size", "program": "VASP 6.6.1, with our DFT code for the band gap and the permittivities, and pydefect 0.10.1 for the correction"}, "notes": ["Charges from +2 to 0 were calculated, in a supercell of 48 atoms whose images lie 10.2 Å apart. There, at one mean-value k-point, away from Γ, VASP relaxed seven defect structures with PBEsol, and then, with r²SCAN+rVV10, the best at each charge that the defect held. A relaxation stops, often at its first step in the second functional, once it is predicted to gain under 4 meV more in the first or 8 meV in the second, and that gain is counted. One that runs out of steps may have up to 50 meV left. The size correction (after Kumagai and Oba) uses a static permittivity of 6.8 to 12.5 by axis.", "Only its likeliest places were calculated, so a lower one may have been missed. Only the nearest neighbours are listed, so longer bonds may be left out.", "The remaining notes are on the crystal's structure and ground state.", "The gap of a halide in r²SCAN+rVV10 is typically 25 to 35% too narrow, by our tests.", "With spin–orbit coupling a gap in r²SCAN+rVV10 is usually too narrow, so it needn't be nearer the real one than the gap without."], "caution": "Some of these results are doubtful; see the notes after them.", "values": {"host_band_gap_eV": 4.83, "stable_charges": [2, 1, 0], "further_charges_may_be_stable": true, "transition_levels": [{"charges": "+2/+1", "above_valence_band_eV": 4.27, "below_conduction_band_eV": 0.56}, {"charges": "+1/0", "above_valence_band_eV": null, "below_conduction_band_eV": null}]}, "structure": {"cell": {"a": 9.215, "b": 4.387, "c": 11.785}, "sites": [["Sr", "2e", 0.25, 0, 0.2379], ["Th", "2f", 0.25, 0.5, 0.7657], ["Br", "2e", 0.25, 0, 0.592], ["Br", "2f", 0.25, 0.5, 0.0487], ["Br", "4i", 0.0672, 0, 0.8638], ["Br", "4j", 0.0491, 0.5, 0.3483]], "relaxed_in": "r²SCAN+rVV10", "starting_structure": "a calculated one from the Materials Project"}, "ground_state": {"method": "r²SCAN+rVV10", "program": "our DFT code", "energy_above_hull_meV_per_atom": 32, "magnetic_order": "none"}, "notes_on_the_results": {"notes": ["VASP then ran DD-RSH-CAM on two of the defect's structures and on the perfect cell, with the atoms held. Those are the states that were stable in r²SCAN or might become so, and the hybrid hasn't tested any other charge. The valence-band top is the perfect cell's highest level, moved by r²SCAN's step from its k-point to the true top, and the gap of 4.8 eV is DD-RSH-CAM's by our DFT code. These values leave out spin–orbit coupling, which narrows the ground state's gap by 0.17 eV. DD-RSH-CAM's share of exact exchange falls from 100% at short range to 24% at long range, which is the inverse of the crystal's electronic permittivity, and is half way between at 0.4 Å. Where a band edge is made of f levels, DD-RSH-CAM's gap can be far too wide. In our tests of CeO₂ and ThO₂, whose f shells are empty, it is 5.0 and 7.3 eV, where HSE06 gives 3.6 and 6.1.", "As the Fermi level rises through the gap, the defect's charge goes from +2 to +1, then 0. (+2/+1) lies 4.27 eV above the valence-band top and 0.56 eV below the conduction-band bottom. (+1/0) isn't settled: at a charge of 0, a further electron may well be held like the one before it, but this method can't show by how much. It isn't known whether the defect can turn negative.", "Counting from the valence-band top, the study from r²SCAN+rVV10's energies, in HSE06's gap of 3.8 eV, has (+2/+1) at 3.04 eV; (+1/0) not settled. That puts (+2/+1) 0.78 eV below HSE06's conduction-band bottom. That study's energy at a charge of +1 isn't plain r²SCAN's, whose self-interaction tends to spread a carrier. The trapped electron's energy is taken from its orbital, as calculated in the same structure without that carrier.", "At a charge of +2, it has 6 Br at 2.91 to 2.95 Å. At a charge of +1, with one unpaired electron and 90% of the atoms' spin on two Th, it has 6 Br at 2.88 to 2.95 Å.", "At a charge of +1, DD-RSH-CAM leaves a force of 0.8 eV/Å, net of any in the perfect cell, on an atom, so that state might gain up to some tenths of an eV by relaxing. With self-interaction taken out, the study in r²SCAN traps an electron 0.78 eV from the conduction-band bottom, at a charge of +1. Methods can differ by half an eV or more on such a carrier, even on one structure.", "Much of the conduction-band bottom lies on Th, whose 5f levels r²SCAN+rVV10 misplaces, so the defect's levels are less sure than usual."], "on_the_method": {"known_error": "This sort of defect wasn't checked systematically, but donors' levels deeper than 0.1 eV were 0.4 eV from measured ones on average, and anion vacancies' 0.2 eV."}}, "run_times": {"this_property": ["Our DFT code, r²SCAN DFPT permittivity and Born charges with their ground state (16 atoms, 36 k-points, further k-points of its own for the field's response): 12 s on 16 vCPUs (AMD EPYC).", "Our DFT code, RPA@r²SCAN dielectric matrix at one q-point with its ground state (16 atoms, 2 k-points, 1,987 empty bands, 150 eV screening cutoff): 98 s on 16 vCPUs (Intel Xeon).", "Our DFT code, DD-RSH-CAM single point (16 atoms, 30 k-points): 1.9 min on 32 vCPUs (Intel Xeon).", "Our DFT code, DD-RSH-CAM's screened stand-in single point with band energies (16 atoms, 30 k-points, bands at 1 k-point): 2.9 min on 32 vCPUs (Intel Xeon).", "Our DFT code, r²SCAN single point, 2 runs (16 atoms): 13 s (24 k-points) and 20 s (84 k-points) on 4 vCPUs (AMD EPYC).", "Our DFT code, r²SCAN single point with band energies (16 atoms, 24 k-points, bands at 55 k-points): 13 s on 16 vCPUs (AMD EPYC).", "Our DFT code, r²SCAN single point with band energies (16 atoms, 24 k-points, bands at 14 k-points): 16 s on 4 vCPUs (AMD EPYC).", "Our DFT code, HSE06 single point with band energies (16 atoms, 30 k-points, bands at 1 k-point): 41 s on 32 vCPUs (AMD EPYC).", "Our DFT code, r²SCAN single point with band energies (16 atoms, 48 k-points, bands at 4 k-points): 24 s on 4 vCPUs (Intel Xeon).", "Our DFT code, r²SCAN DFPT Γ-point phonons, permittivity and Born charges with their ground state (16 atoms, 36 k-points, further k-points of its own for the field's response): 66 s on 16 vCPUs (Intel Xeon).", "pydefect, finite-size charge corrections, 15 runs: 2 to 4 s each on 4 vCPUs, summing to 33 s.", "Its runs, timed or not, include those on the perfect crystal, and the semilocal search for the defect's structures."]}}